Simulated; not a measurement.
{"formula": "Ni2GeSi", "space_group": "P2_1/m", "property": "band gap", "method": {"name": "HSE06, without phonons or spin–orbit coupling", "program": "dft", "known_error": "In our tests HSE06 closed several narrow gaps, of up to 0.3 eV, and an optical one of 0.75 eV. A zero can also be false where the real crystal has a lower symmetry."}, "values": {"band_gap_eV": 0.0}, "structure": {"cell": {"a": 5.214, "b": 3.381, "c": 5.72, "beta": 90.08}, "sites": [["Ni", "2e", 0.001, 0.25, 0.2977], ["Ni", "2e", 0.5109, 0.25, 0.1806], ["Ge", "2e", 0.6874, 0.25, 0.588], ["Si", "2e", 0.1834, 0.25, 0.9211]], "relaxed_in": "r²SCAN", "starting_structure": "an ordered model of a disordered alloy, made by putting other elements into a structure from the Materials Project or the Crystallography Open Database and relaxing it with the learned potential PET-OMat"}, "ground_state": {"method": "r²SCAN", "program": "dft", "energy_above_hull_meV_per_atom": 33, "band_gap_eV": 0.0, "magnetic_order": "none"}, "run_times": {"this_property": ["HSE06 single point with band energies (8 atoms, 160 k-points, bands at 7 k-points): 2.0 min on 16 vCPUs (AMD EPYC)."]}}